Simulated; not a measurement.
{"formula": "Ca3Sn2O7", "space_group": "Cmc2_1", "property": "Seebeck coefficient against doping and temperature", "of": {"carriers": "holes"}, "method": {"name": "Boltzmann equation at a constant relaxation time, on r²SCAN's bands with spin–orbit coupling", "program": "The DFT code and BoltzTraP2 26.3.1", "known_error": "In our only tests with gaps over 1 eV in r²SCAN, on three oxides and TiCoSb, whose gaps reach 2.2 eV, it fell short of all 14 measured coefficients, typically by a third. Our checks add no k-points between the lines that a note describes, so a value can occasionally be off by several times what they show, above all where many bands cross near an edge, as in a supercell."}, "notes": ["Each mass is that of one parabolic band with as many holes and the same conductivity or Seebeck coefficient.", "The values without an axis are for grains of all orientations side by side.", "While one sign of carrier conducts, the coefficient depends on how the relaxation time changes with energy, and not on its length. The second set of values has scattering in proportion to the density of states, which in doped crystals missed measurements by more, nearly always falling short, and sometimes had the wrong sign.", "Doping only moves the Fermi level in the static crystal's bands, which is crude at 10²¹ per cm³. Phonon drag and polarons are left out, and whether the crystal can be so doped or so heated isn't calculated.", "The remaining notes are on the crystal's structure and ground state.", "The gap in r²SCAN is typically 20 to 30% too narrow, by our tests."], "caution": "Some of these results are doubtful; see the notes after them.", "structure": {"cell": {"a": 19.661, "b": 5.561, "c": 5.72}, "sites": [["Ca", "4a", 0, 0.2362, 0], ["Ca", "8b", 0.1916, 0.2416, 0.1119], ["Sn", "8b", 0.1003, 0.2512, 0.555], ["O", "4a", 0, 0.3542, 0.5934], ["O", "8b", 0.0783, 0.0521, 0.255], ["O", "8b", 0.1212, 0.4483, 0.8524], ["O", "8b", 0.2003, 0.16, 0.5185]], "relaxed_in": "r²SCAN", "starting_structure": "a calculated one from the Materials Project"}, "values": {"net_doping_per_cm3": [1e+18, 1e+19, 1e+20, 1e+21], "seebeck_coefficient_microvolt_per_K": {"300 K": [789, 591, 392, 197], "600 K": [858, 659, 461, 263], "900 K": [893, 695, 496, 298]}, "seebeck_coefficient_with_scattering_by_density_of_states_microvolt_per_K": {"300 K": [752, 554, 356, 160], "600 K": [837, 638, 440, 245], "900 K": [881, 683, 484, 287]}, "seebeck_coefficient_by_axis_microvolt_per_K": {"a": {"300 K": [805, 606, 408, 208], "600 K": [850, 652, 454, 254], "900 K": [886, 687, 489, 290]}, "b": {"300 K": [788, 590, 392, 197], "600 K": [860, 662, 463, 266], "900 K": [893, 695, 496, 298]}, "c": {"300 K": [782, 583, 385, 191], "600 K": [859, 661, 463, 266], "900 K": [898, 699, 501, 303]}}, "conductivity_over_relaxation_time_1e18_per_ohm_m_s": {"300 K": [0.0026, 0.026, 0.26, 2.3], "600 K": [0.0015, 0.015, 0.15, 1.4], "900 K": [0.0011, 0.011, 0.11, 1.0]}, "conductivity_over_relaxation_time_by_axis_1e18_per_ohm_m_s": {"a": {"300 K": [0.0017, 0.017, 0.17, 1.6], "600 K": [0.00098, 0.0098, 0.098, 0.93], "900 K": [0.00068, 0.0068, 0.068, 0.65]}, "b": {"300 K": [0.003, 0.03, 0.3, 2.7], "600 K": [0.0017, 0.017, 0.17, 1.6], "900 K": [0.0012, 0.012, 0.12, 1.2]}, "c": {"300 K": [0.0031, 0.031, 0.31, 2.7], "600 K": [0.0017, 0.017, 0.17, 1.6], "900 K": [0.0013, 0.013, 0.13, 1.2]}}, "fermi_level_below_the_valence_band_top_eV": {"300 K": [-0.19, -0.13, -0.07, -0.01], "600 K": [-0.43, -0.31, -0.2, -0.07], "900 K": [-0.69, -0.51, -0.33, -0.15]}, "conductivity_mass_in_electron_masses": {"300 K": [11, 11, 11, 12], "600 K": [19, 19, 19, 20], "900 K": [27, 27, 27, 28]}, "seebeck_mass_in_electron_masses": {"300 K": [9.9, 9.9, 9.8, 9.4], "600 K": [8.4, 8.4, 8.4, 8.2], "900 K": [7.4, 7.4, 7.4, 7.2]}, "highest_power_factor_over_relaxation_time_1e10_W_per_m_K2_s": {"300 K": 9.0, "600 K": 9.6, "900 K": 9.1}, "doping_at_that_power_factor_per_cm3": {"300 K": 1e+21, "600 K": 1e+21, "900 K": 1e+21}, "seebeck_coefficient_at_that_power_factor_microvolt_per_K": {"300 K": 197, "600 K": 263, "900 K": 298}, "gap_of_these_bands_eV": 3.5}, "ground_state": {"method": "r²SCAN", "program": "dft", "energy_above_hull_meV_per_atom": 25, "magnetic_order": "none"}, "notes_on_the_results": {"notes": ["The holes are so heavy that they may hop rather than move in bands, which the calculation assumes.", "The bands have a gap of 3.50 eV, against a gap of 3.50 eV without spin–orbit coupling.", "Within 0.3 eV of their top, the valence bands have maxima at the zone-boundary point k = (0.5, 0.5, 0.5) (one valley, shared by 2 bands, 0.01 eV lower), at Γ (one valley, 0.01 eV lower), at a point near k = (0.01, 0.35, 0.35) (2 valleys, in one spin–orbit branch, 0.07 eV lower), at a point near k = (0.99, 0.26, 0.5) (2 valleys, 0.10 eV lower) and further off at other points. Here k is in the reciprocal axes of the conventional cell. Valleys with a barrier of under 15 meV between them count as one. Where the coupling parts the spins, a valley that is named for a point may lie beside it. Where two bands cross, the interpolation can make the crossing look like a valley.", "The sums count the calculated bands' states within 1.2 eV of the band edges, with BoltzTraP2's limit on the Fermi function's argument (fd._FD_XMAX) set to 60. For the second set, our script finds the mean squared velocity at each energy in bins of 0.005 meV, on up to eight randomly shifted k-meshes.", "BoltzTraP2 interpolated the bands from 225 k-points that symmetry leaves distinct, and misses further points near the edges by about 3 meV. The crystal's lattice planes lie up to 9.8 Å apart, so each k-point near a band edge was put on a line of 16 across the zone, at right angles to those planes. As a check, the sums were repeated with lines of half as many, and with a Fourier series that is smoother from one line to the next, each time with other random shifts. That changes the given tables of Seebeck coefficients and conductivities by 5% or less, with a coefficient's size taken as at least 86 μV/K and at most 500.", "The highest power factor is sought among the dopings of 10¹⁷ to 10²¹ per cm³ that give the coefficient the carriers' own sign, and leave the Fermi level within 0.5 eV of the gap. At 300, 600 and 900 K it is still rising at one of those limits.", "The remaining notes are on the crystal's structure and ground state.", "Learned potentials relaxed some other structures of this formula and put them higher, and DFT didn't calculate them, so one may still be lower."]}, "run_times": {"this_property": ["r²SCAN+SOC single point with band energies, 3 runs (24 atoms, 36 k-points): from 31 s (bands at 9 k-points) to 86 s (bands at 64 k-points) on 16 vCPUs (AMD EPYC), summing to 2.9 min.", "r²SCAN+SOC single point with band energies (24 atoms, 36 k-points, bands at 161 k-points): 12 min on 16 vCPUs (Intel Xeon).", "BoltzTraP2, band interpolation and Boltzmann transport, 3 runs (24 atoms, 48 bands): from 64 s (129 irreducible k-points) to 74 s (225 irreducible k-points) on 4 vCPUs (AMD EPYC), summing to 3.4 min.", "BoltzTraP2, band interpolation and search for valleys (24 atoms, 48 bands, 70 irreducible k-points): 5 s on 4 vCPUs (AMD EPYC).", "Together these used 4.1 vCPU-hours."]}}